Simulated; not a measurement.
{"formula": "Ag5Au7", "space_group": "C2/m", "property": "orbital make-up of the electronic states", "method": {"name": "r²SCAN, with Löwdin's projections of the states", "program": "our DFT code", "known_error": "In our tests on 61 crystals, our DFT code and VASP agreed within 0.05 eV on a centre and 1 point on a share nine times in ten, but another choice of orbitals often changes a share by 10 to 60% of itself, and typically moves a centre by 0.1 eV, or by 0.3 for an early metal's d and 0.7 for a metal's p."}, "notes": ["Our DFT code projects the states on free atoms' orbitals, made orthogonal by Löwdin's method, and our own script averages over energy, so counts and shares are approximate.", "A shell's centre is the mean energy of the middle 80% of its filled states, over all its element's atoms, and its marks are the means around their 10% and 90% points. Its count includes its share of the bonds, so a formally empty shell has one too.", "Energies are from the Fermi level, and states are counted down to −12 eV. A shell may have gaps between its marks, so its centre is a mean and needn't be a level. Weight in a distant band can pull a mark far out, and the centre too.", "Densities of states are of both spins, and are converged to about 5%, except beside narrow peaks and in dips. Those at the Fermi level are averaged over about 0.1 eV, so beside a steep edge they take in its tail.", "These states are calculated without spin–orbit coupling, which would split Au 5d."], "caution": "Some of these results are doubtful; see the notes after them.", "values": {"filled_shells": {"Ag 4d": {"electrons_per_atom": 9.9, "centre_eV": -4.63, "lower_mark_eV": -6.2, "upper_mark_eV": -2.9}, "Au 5d": {"electrons_per_atom": 9.8, "centre_eV": -4.29, "lower_mark_eV": -6.2, "upper_mark_eV": -2.5}}, "states_at_the_fermi_level_per_eV_per_atom": 0.26, "mean_states_per_eV_per_atom_in_ranges_from_the_fermi_level": {"−1.5 to 0 eV": 0.25, "−0.3 to 0 eV": 0.26, "0 to 0.3 eV": 0.26, "0 to 1.5 eV": 0.25}, "shares_at_the_fermi_level_percent": {"Au 5d": 17, "Ag 4d": 7, "the rest": 76}, "states_at_the_fermi_level_per_eV_per_atom_of_its_element": {"Ag 4d": 0.045, "Au 5d": 0.074}}, "structure": {"cell": {"a": 5.039, "b": 8.734, "c": 9.633, "beta": 99.74}, "sites": [["Ag", "2a", 0, 0, 0], ["Ag", "4h", 0, 0.1662, 0.5], ["Ag", "4i", 0.2491, 0, 0.7506], ["Au", "2d", 0, 0.5, 0.5], ["Au", "4g", 0, 0.3328, 0], ["Au", "8j", 0.248, 0.3336, 0.7484]], "relaxed_in": "r²SCAN", "starting_structure": "a calculated one from the Alexandria database"}, "ground_state": {"method": "r²SCAN", "program": "our DFT code", "energy_above_hull_meV_per_atom": 6, "magnetic_order": "none"}, "notes_on_the_results": {"notes": ["Within 1.5 eV of the Fermi level the density of states, per eV and atom and averaged over about 0.1 eV, is highest (0.27) at −0.30 eV. Within 1.5 eV of the Fermi level it is lowest (0.23) at −1.20 eV.", "The rest of the states lies in shells that aren't named, such as most elements' outer s, or in no orbital, as between the atoms. At the Fermi level it is so large that the named shells are a poor description. Most metals' empty p shells aren't projected on, so their neighbours' counts and shares take in part of that weight.", "The remaining notes are on the crystal's structure and ground state.", "The crystal's relaxation began in space group P-1 with 12 atoms in the primitive cell, and ended within 0.03 Å of the higher symmetry of space group C2/m."]}, "run_times": {"this_property": ["Our DFT code, r²SCAN single point with density of states (12 atoms, 256 k-points, 1,575-point k-mesh for the density of states): 2.8 min on 16 vCPUs (Intel Xeon)."]}}